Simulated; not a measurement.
{"property": "core-level binding energies and their shifts (XPS)", "surface": "hydroxylated α-Al₂O₃(0001), with 15.3 bridging OH per nm²", "species": "What this step leaves on the surface.", "step": "First ligand exchange, on hydroxylated α-Al₂O₃(0001), with 15.3 bridging OH per nm²: ZrCp(NMe₂)₃ binds at O–H and loses NMe₂ as HNMe₂", "equation": "O–H* + ZrCp(NMe₂)₃ → O–Zr(C₅H₅)(NMe₂)₂* + HNMe₂", "notation": "A star marks what is bound to the surface. Cp is cyclopentadienyl and NMe₂ is dimethylamido.", "molecules": ["ZrCp(NMe₂)₃, (cyclopentadienyl)tris(dimethylamido)zirconium", "HNMe₂, dimethylamine"], "structure_from": "r²SCAN+rVV10 in our DFT code relaxed it, after a search with a learned potential. In that functional the step's energy is -1.34 eV, where a negative one is downhill. That doesn't show that the step occurs, and the product may have lower forms.", "series": ["Core levels after a step on several surfaces: ZrCp(NMe₂)₃ binds at X–H and loses NMe₂ as HNMe₂, changing the surface", "Core levels after a step on hydroxylated α-Al₂O₃(0001), with 15.3 bridging OH per nm²: M(C₅H₅)(NMe₂)₃ binds at O–H and loses NMe₂ as HNMe₂, changing the central atom M", "Core levels after a step on hydroxylated α-Al₂O₃(0001), with 15.3 bridging OH per nm²: a precursor of Zr binds at O–H and loses NMe₂ as HNMe₂, changing the rest of the precursor", "Core levels after a step on hydroxylated α-Al₂O₃(0001), with 15.3 bridging OH per nm²: ZrCp(NMe₂)₃ loses one NMe₂ after another, the first as it arrives from the gas, changing the number of ligands already lost"], "slab": "The slab was cut from the bulk crystal, with 4 Al–O₃–Al layers, of which the lowest is held. Each outer Al was replaced by three H. Its back is bare and relaxed. Here its cell has 49 Al, 84 O, 37 H, Zr, 9 C and 2 N in all, on 1.37 nm², which makes 0.73 of the added species per nm².", "definition": "A binding energy is the energy that takes one electron out of that atom's core shell, with the other electrons relaxed and the nuclei held, as in the main line of an X-ray photoelectron spectrum (XPS). It counts from the clean face's vacuum level, with the substrate's own lines held where they are on the clean face, as spectra are aligned in practice. A measured spectrum counts from the sample's Fermi level, and so lies several eV lower, so it's the distances between the lines here, the substrate's included, that compare with one. A shift is this line less the other, so that a positive one is a higher binding energy. Its initial-state part is the change in the depth of the shell's Kohn–Sham level without a hole, and its final-state part is the rest, which is negative where the hole is better screened. Satellites, multiplets and vibrations are left out.", "method": "Plane-wave PAW DFT in VASP 6.6.1, in r²SCAN, HSE06 and PBEsol, all on that one structure, with a cutoff of 450 eV, real-space projectors, Gaussian smearing of 0.05 eV, the Γ point, and the Coulomb kernel cut off across the vacuum. The PAW files are Al_GW, O, H, Zr_sv, C and N_GW. Each energy is the difference of two self-consistent total energies, with and without the hole (ΔSCF). The hole is spherical and has no spin, and the rest of the core is frozen. The runs have no spin. The electron leaves the slab. Our own classical correction turns the thin slab, with a hole in every cell, into a thick solid with one hole. It treats the hole as a charge in a layered dielectric (after Komsa and Pasquarello, Phys. Rev. Lett. 110, 095505, 2013), whose permittivity is the slab's own answer to a field in r²SCAN. With a hole the bands' fillings are held, with few or no empty bands, so VASP's warnings of too few bands and of their order are expected. The energy is minimised until a step gains under 3 meV, or for at most 16 steps (twice, if those still gain over 30), in PBEsol from the ground state's orbitals, and then in each other functional from the last one's. That aims at the state which grows out of the ground state, though where the hole pulls an empty level down, electrons can drift into it. Charges are Bader's, from critic2, and count the hole's own. They're only a rough guide to a shift, since a hole makes its atom's basin swell, and the border between two atoms of one element moves easily. So a species' gain of Bader electrons overstates what the hole draws from the slab, most of all where its atom is bonded to the surface. A bond here is a distance within about 0.4 Å of the sum of two covalent radii.", "scale": "The calculation gives only differences, so each functional is made to match one measured line of each element, which no shift depends on: Zr 3d5/2 at 178.8 eV from the Fermi level in zirconium (as given by the X-Ray Data Booklet), with HSE06 made to match r²SCAN on ZrCl4 gas instead; N 1s at 405.52 eV in NH3 gas (as given by Jana and Herbert, 2023); C 1s at 290.84 eV in CH4 gas (as given by Wang and Chong, 2025); O 1s at 539.9 eV in H2O gas (as given by Ozaki et al., 2016); Al 2p3/2 at 72.7 eV from the Fermi level in aluminium (as given by Preobrajenski et al., 2021), with HSE06 made to match r²SCAN on AlCl3 gas instead. ", "known_errors": "Our lab check was on OH, water and small molecules on oxides, half of them on TiO₂. r²SCAN missed 14 measured shifts between two lines of one element in one sample by 0.30 eV on average, or 11% of their mean size (HSE06 by 0.31 eV and PBEsol by 0.29 eV), and by 1.1 at most, and had the right sign in 14 of the 14 of 0.2 eV or more. It missed 4 distances between lines of unlike elements by 0.34 eV on average, or 0.16% (HSE06 by 0.26 eV and PBEsol by 0.53 eV), and by 0.5 at most. That met our own marks. It had no case like this one, with such a species on this sort of substrate, so these values' errors may be larger. A transition metal's own line in a compound is less sure: r²SCAN missed 6 measured shifts of Ti, Cr, Fe and Co between gases by 0.45 eV on average, or 18% (HSE06 by 0.30 eV). The scale of Zr and Al is set in a metallic crystal, and carries over to other materials less well. On such scales r²SCAN's binding energies of gases were off from measurements by -0.1 to +0.1 eV for Sn, -1.2 to -0.3 eV for Ti, -1.1 to -0.3 eV for Cr, +0.3 to +0.4 eV for Fe and +0.2 to +0.9 eV for Co (at most 0.3%), and no other element was tested. A distance between such a line and another element's has that error too, and shifts between like compounds should be surer. On the molecules by which we chose the PAW files, r²SCAN's shifts differed on average from those of all-electron PySCF, whose whole core relaxes, by 0.05 eV for Zr (2%; 4 molecules; 0.05 eV in the final-state part alone), 0.04 eV for N (1%; 8 molecules; 0.02 eV in the final-state part alone), 0.05 eV for C (1%; 10 molecules; 0.03 eV in the final-state part alone), 0.03 eV for O (2%; 8 molecules; 0.05 eV in the final-state part alone) and 0.15 eV for Al (6%; 6 molecules; 0.09 eV in the final-state part alone). In tests on a few insulators and semiconductors, a line moved by 0.03 eV on average and 0.16 at most with the holes twice as far apart, at the same coverage (21 holes, in PBEsol); by 0.03 eV on average and 0.10 at most with a thicker slab (9 holes, in PBEsol); by 0.01 eV on average and 0.08 at most with a finer k-mesh (15 holes, in PBEsol); by 0.03 eV on average and 0.13 at most with a cutoff of 600 eV and exact projectors (9 holes, in r²SCAN). Between our thin slabs of one compound, the distance of the substrate's own lines from each other varies by up to about 0.4 eV (0.7 in SrTiO₃). No shift of a surface species from a free molecule was checked against measurements, and such a one also has the error of the face's vacuum level. The lines are for this coverage, and include the field of the species in the other cells. In three PBEsol tests outside metals, a quarter of the coverage moved a line by 0.14 to 0.37 eV, or 14 to 27% of the species' change to the vacuum level. A line also depends on its structure: bonds 0.02 Å shorter moved one molecule's Hf 4f by 0.22 eV.", "substrate": {"about": "Its own lines are of a hole on one atom near the clean slab's middle, which is only 4 Å under its outermost atoms, moved by their initial-state shifts to the mean of that element's atoms there.", "binding_energy_eV": {"Al 2p3/2": {"r²SCAN": 77.52, "HSE06": 77.42, "PBEsol": 77.28}, "O 1s": {"r²SCAN": 534.24, "HSE06": 534.16, "PBEsol": 534.34}}, "standard_deviation_of_those_atoms'_levels_in_r²SCAN_eV": {"Al": 0.13, "O": 0.04}, "electronic_permittivity_in_the_slab's_middle_in_r²SCAN": 3.1, "change_of_the_vacuum_level_from_the_clean_face's_in_r²SCAN_eV": 0.62}, "lines": [{"line": "Zr 3d5/2", "atom": "Zr1", "which_is": "Zr in C9H17N2Zr, bonded to 2 N and 5 C, and to 3 O of the surface", "atoms_like_it_with_itself": 1, "bond_lengths_ang": {"N": [2.18, 2.19], "C": [2.58, 2.6, 2.6, 2.61, 2.62], "surface O": [2.08, 2.38, 2.46]}, "height_over_the_clean_face's_outermost_heavy_atom_ang": 1.8, "binding_energy_eV": {"r²SCAN": 185.11, "HSE06": 185.09, "PBEsol": 184.79}, "shifts": [{"from": "free ZrCp(NMe2)3's Zr bonded to 3 N and 5 C", "eV": {"r²SCAN": -0.34, "HSE06": -0.31, "PBEsol": -0.4}, "initial-state_part_in_r²SCAN_eV": 0.38, "final-state_part_in_r²SCAN_eV": -0.72}], "in_r²SCAN": {"bader_charge_without_and_with_the_hole_e": [2.46, 2.35], "species'_gain_of_bader_electrons_with_the_hole": 0.3, "correction_for_the_hole's_images_already_included_eV": 2.52}}, {"line": "N 1s", "atom": "N2", "which_is": "N in C9H17N2Zr, bonded to 2 C and Zr", "atoms_like_it_with_itself": 2, "bond_lengths_ang": {"C": [1.44, 1.44], "Zr": [2.18]}, "height_over_the_clean_face's_outermost_heavy_atom_ang": 2.5, "binding_energy_eV": {"r²SCAN": 401.2, "HSE06": 401.22, "PBEsol": 401.4}, "shifts": [{"from": "free ZrCp(NMe2)3's N bonded to 2 C and Zr (the mean of 3 such atoms, at 402.79 eV in r²SCAN, which lie from 402.59 to 402.92)", "eV": {"r²SCAN": -1.59, "HSE06": -1.59, "PBEsol": -1.59}, "initial-state_part_in_r²SCAN_eV": -0.97, "final-state_part_in_r²SCAN_eV": -0.62}], "in_r²SCAN": {"bader_charge_without_and_with_the_hole_e": [-1.29, -1.21], "species'_gain_of_bader_electrons_with_the_hole": 0.15, "range_of_the_like_atoms'_initial-state_shifts_from_this_one_eV": [0.0, 0.34], "correction_for_the_hole's_images_already_included_eV": 2.53}}, {"line": "C 1s", "atom": "C3", "which_is": "C in C9H17N2Zr, bonded to H, 2 C and Zr", "atoms_like_it_with_itself": 5, "bond_lengths_ang": {"H": [1.08], "C": [1.41, 1.41], "Zr": [2.58]}, "height_over_the_clean_face's_outermost_heavy_atom_ang": 3.0, "binding_energy_eV": {"r²SCAN": 288.25, "HSE06": 288.34, "PBEsol": 288.31}, "shifts": [{"from": "free ZrCp(NMe2)3's C bonded to H, 2 C and Zr", "eV": {"r²SCAN": -1.58, "HSE06": -1.61, "PBEsol": -1.58}, "initial-state_part_in_r²SCAN_eV": -0.79, "final-state_part_in_r²SCAN_eV": -0.79}], "in_r²SCAN": {"bader_charge_without_and_with_the_hole_e": [-0.13, -1.29], "species'_gain_of_bader_electrons_with_the_hole": 0.14, "range_of_the_like_atoms'_initial-state_shifts_from_this_one_eV": [-0.07, 0.05], "correction_for_the_hole's_images_already_included_eV": 2.58}}, {"line": "C 1s", "atom": "C4", "which_is": "C in C9H17N2Zr, bonded to 3 H and N", "atoms_like_it_with_itself": 4, "bond_lengths_ang": {"H": [1.09, 1.11, 1.11], "N": [1.44]}, "height_over_the_clean_face's_outermost_heavy_atom_ang": 3.0, "binding_energy_eV": {"r²SCAN": 289.34, "HSE06": 289.35, "PBEsol": 289.32}, "shifts": [{"from": "free ZrCp(NMe2)3's C bonded to 3 H and N", "eV": {"r²SCAN": -1.47, "HSE06": -1.45, "PBEsol": -1.48}, "initial-state_part_in_r²SCAN_eV": -0.64, "final-state_part_in_r²SCAN_eV": -0.83}], "in_r²SCAN": {"bader_charge_without_and_with_the_hole_e": [0.39, -0.74], "species'_gain_of_bader_electrons_with_the_hole": 0.11, "range_of_the_like_atoms'_initial-state_shifts_from_this_one_eV": [-0.07, 0.2], "correction_for_the_hole's_images_already_included_eV": 2.56}}, {"line": "O 1s", "atom": "O5", "which_is": "surface O bonded to H and 2 Al, and to Zr of the species", "atoms_like_it_with_itself": 2, "bond_lengths_ang": {"H": [0.98], "Al": [1.85, 2.06], "species Zr": [2.38]}, "hydrogen_bonds": ["donated to O, 2.00 Å from the H", "donated to O, 2.13 Å from the H"], "height_over_the_clean_face's_outermost_heavy_atom_ang": 0.1, "binding_energy_eV": {"r²SCAN": 535.69, "HSE06": 535.62, "PBEsol": 535.66}, "shifts": [{"from": "the substrate's own line", "eV": {"r²SCAN": 1.45, "HSE06": 1.46, "PBEsol": 1.32}, "initial-state_part_in_r²SCAN_eV": 1.13, "final-state_part_in_r²SCAN_eV": 0.32}], "in_r²SCAN": {"bader_charge_without_and_with_the_hole_e": [-1.5, -0.93], "range_of_the_like_atoms'_initial-state_shifts_from_this_one_eV": [0.0, 0.1], "correction_for_the_hole's_images_already_included_eV": 2.32}}, {"line": "O 1s", "atom": "O6", "which_is": "surface O bonded to 2 Al, and to Zr of the species", "atoms_like_it_with_itself": 1, "bond_lengths_ang": {"Al": [1.79, 1.89], "species Zr": [2.08]}, "hydrogen_bonds": ["accepted from O, 2.20 Å from the H"], "height_over_the_clean_face's_outermost_heavy_atom_ang": 0.0, "binding_energy_eV": {"r²SCAN": 533.36, "HSE06": 533.3, "PBEsol": 533.5}, "shifts": [{"from": "the substrate's own line", "eV": {"r²SCAN": -0.88, "HSE06": -0.85, "PBEsol": -0.84}, "initial-state_part_in_r²SCAN_eV": -0.57, "final-state_part_in_r²SCAN_eV": -0.31}], "in_r²SCAN": {"bader_charge_without_and_with_the_hole_e": [-1.5, -0.89], "correction_for_the_hole's_images_already_included_eV": 2.35}}], "agreement_of_the_functionals": {"shifts_whose_sign_they_agree_on": 6, "shifts_whose_sign_they_disagree_on": 0, "their_mean_span": "0.05 eV, or 4% of the shifts' mean size"}, "clean_face's_top_atoms'_binding_energies_in_r²SCAN_eV": ["O bonded to H and 2 Al, 0.0 Å deep: 535.89", "O bonded to 4 Al, 2.2 Å deep: 534.48"], "structure": {"about": "In Å, with z along the outward normal. The atoms with lines are numbered, and the rest of the species and the slab's nearest atoms follow.", "cell_ang": [[12.576, 0.0, 0.0], [-6.288, 10.891, 0.0], [0.0, 0.0, 22.0]], "atoms": ["Zr1 0.00 0.00 0.00", "N2 0.12 -2.06 0.69", "C3 -2.28 0.14 1.21", "C4 -0.99 -2.88 1.13", "O5 1.33 -0.92 -1.75", "O6 -0.27 1.05 -1.78", "C -2.06 1.44 0.71", "C -0.97 2.00 1.39", "C -0.51 1.05 2.33", "C -1.33 -0.09 2.23", "H -2.62 1.91 -0.08", "H -0.55 2.98 1.21", "H 0.32 1.16 3.00", "H -1.23 -0.98 2.82", "H -3.06 -0.53 0.87", "C 1.33 -2.78 0.97", "H -0.99 -3.87 0.63", "H -0.97 -3.09 2.21", "H -1.95 -2.42 0.90", "H 1.61 -2.76 2.04", "H 1.27 -3.86 0.72", "H 2.17 -2.37 0.41", "C 2.05 2.29 0.96", "N 1.92 0.90 0.55", "C 3.01 0.16 1.15", "H 3.09 2.63 0.79", "H 1.85 2.45 2.03", "H 1.40 2.94 0.38", "H 3.98 0.64 0.92", "H 2.93 0.09 2.24", "H 3.06 -0.86 0.77", "H 2.12 -0.35 -1.82", "H 2.39 1.43 -1.04", "Al 0.75 2.21 -2.68", "H 0.73 -3.71 -0.99", "Al 1.67 -2.44 -2.75", "Al -0.11 -0.30 -3.10", "H -2.45 1.26 -1.89", "H 3.45 -2.82 -1.01", "H -2.02 3.63 -1.00", "H -4.52 2.41 -1.00", "H 3.46 3.86 -1.01", "H 4.44 -0.70 -1.01", "O -3.21 0.65 -1.88", "O -2.19 3.34 -1.89", "H -3.49 -2.31 -1.00", "O -1.22 -1.22 -1.75", "H -0.84 -2.10 -1.63", "H -1.49 -3.64 -1.78", "O 0.35 3.77 -1.83", "O 3.21 -2.93 -1.92", "O 1.06 0.77 -4.02", "H 1.13 4.35 -1.82", "O 0.29 -1.94 -3.96", "H -0.20 -5.86 -0.98"]}, "run_times": ["the ground state of a slab in VASP, in PBEsol and then r²SCAN and then HSE06, with its answer to a field (182 atoms): 2,474 s on 16 vCPUs (AMD EPYC).", "a core hole of a slab in VASP, in PBEsol and then r²SCAN and then HSE06, 6 runs (182 atoms): 1,240 to 1,813 s each on 16 vCPUs (AMD EPYC)."]}